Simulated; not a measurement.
{"formula": "Mg5Ga2", "space_group": "C2/c", "property": "orbital make-up of the electronic states", "method": {"name": "r²SCAN, with Löwdin's projections of the states", "program": "our DFT code", "known_error": "In our tests on 61 crystals, our DFT code and VASP agreed within 0.05 eV on a centre and 1 point on a share nine times in ten, but another choice of orbitals often changes a share by 10 to 60% of itself, and typically moves a centre by 0.1 eV, or by 0.3 for an early metal's d and 0.7 for a metal's p."}, "notes": ["Our DFT code projects the states on free atoms' orbitals, made orthogonal by Löwdin's method, and our own script averages over energy, so counts and shares are approximate.", "A shell's centre is the mean energy of the middle 80% of its filled states, over all its element's atoms, and its marks are the means around their 10% and 90% points. Its count includes its share of the bonds, so a formally empty shell has one too.", "Energies are from the Fermi level, and states are counted down to −17 eV. A shell may have gaps between its marks, so its centre is a mean and needn't be a level. Weight in a distant band can pull a mark far out, and the centre too.", "Densities of states are of both spins, and are converged to about 5%, except beside narrow peaks and in dips. Those at the Fermi level are averaged over about 0.1 eV, so beside a steep edge they take in its tail."], "caution": "Some of these results are doubtful; see the notes after them.", "values": {"filled_shells": {"Ga 4s": {"electrons_per_atom": 1.7, "centre_eV": -6.55, "lower_mark_eV": -8.3, "upper_mark_eV": -2.5}, "Ga 4p": {"electrons_per_atom": 3.9, "centre_eV": -2.44, "lower_mark_eV": -4.7, "upper_mark_eV": -0.6}}, "states_at_the_fermi_level_per_eV_per_atom": 0.28, "mean_states_per_eV_per_atom_in_ranges_from_the_fermi_level": {"−1.5 to 0 eV": 0.36, "−0.3 to 0 eV": 0.26, "0 to 0.3 eV": 0.28, "0 to 1.5 eV": 0.33}, "shares_at_the_fermi_level_percent": {"Ga 4p": 51, "Ga 4s": 4, "the rest": 45}, "states_at_the_fermi_level_per_eV_per_atom_of_its_element": {"Ga 4s": 0.043, "Ga 4p": 0.51}}, "structure": {"cell": {"a": 14.621, "b": 5.359, "c": 7.628, "beta": 100.75}, "sites": [["Mg", "4e", 0, 0.1427, 0.25], ["Mg", "8f", 0.0919, 0.338, 0.9294], ["Mg", "8f", 0.2149, 0.1171, 0.3193], ["Ga", "8f", 0.1077, 0.1972, 0.584]], "relaxed_in": "r²SCAN", "starting_structure": "a calculated one from the Alexandria database"}, "ground_state": {"method": "r²SCAN", "program": "our DFT code", "energy_above_hull_meV_per_atom": 31, "magnetic_order": "none"}, "notes_on_the_results": {"notes": ["Within 1.5 eV of the Fermi level the density of states, per eV and atom and averaged over about 0.1 eV, is highest (0.44) at the upper end of that range. Within 1.5 eV of the Fermi level it is lowest (0.25) at −0.20 eV.", "The rest of the states lies in shells that aren't named, such as most elements' outer s, or in no orbital, as between the atoms. At the Fermi level it is so large that the named shells are a poor description. Most metals' empty p shells aren't projected on, so their neighbours' counts and shares take in part of that weight.", "The remaining notes are on the crystal's structure and ground state.", "The crystal lies 31 meV per atom above another structure of this formula, a measured one (COD 1522852) in space group Ibam."]}, "run_times": {"this_property": ["Our DFT code, r²SCAN single point with density of states (14 atoms, 245 k-points, 1,521-point k-mesh for the density of states): 58 s on 16 vCPUs (AMD EPYC)."]}}